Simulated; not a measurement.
{"material": "amorphous Ca₀.₉Ti₀.₁O₁.₁ on 4H-SiC", "family": "amorphous insulators on GaN and silicon carbide", "design": {"channel": "4H-SiC", "host": "Ca", "guest": "Ti", "share": 0.1, "nitrogen": 0}, "what": "one periodic stack of amorphous Ca₀.₉Ti₀.₁O₁.₁ and 4H-SiC(0001), with two interfaces", "formula": "Ca44Ti5C120H24O66Si120", "method": "Quenched from the melt with the learned potential PET-MAD, and partly relaxed in r²SCAN with the channel's inner planes held. The barriers use this stack's line-up, HSE06 edges for the channel, and dielectric-dependent PBE0 edges for the vibrating glass. The channel is two mirrored halves, whose backs are capped with hydrogen and face each other across a gap.", "check_against_measurements": {"summary": "Barriers for holes were compared with 18 photoemission values from three groups, mostly of simple oxides on GaN. A change of insulator within one group's values was 0.63 eV off, against 1.03 eV for predicting no change, but among the metal oxides alone it was hardly better than predicting no change. Barriers for electrons failed the same check (1.6 eV off, no better than no change), and oxynitrides, the interface's own dipole and the other properties are unchecked.", "properties": {"barrier for holes": {"bar": "missed, with an error in a change of 0.63 eV, where 0.5 was allowed and predicting no change gives 1.03", "least_change_taken_as_resolved": "0.65 eV"}}, "failed": {"barrier for electrons": "an error in a change of 1.63 eV, against a bar of 0.50 and 1.60 for predicting no change"}}, "known_limit": "Against 12 measured cases on GaN and SiC, ten of this method's conduction edges were within about 0.8 eV, as often high as low. MgO's was about 3 eV too low, and that of an oxide of Al and Ti 1.5 eV too high. So a change in the barrier for electrons between insulators was no better than predicting none.", "caveats": ["By our own rule, a cell is partly crystallised if its cations' strongest Bragg peak is over half a perfect crystal's. Glassy ones have 0.15 to 0.4 of it, and some lie between.", "The hybrid's gaps of these glasses can miss those of real films by about 2 eV either way. Silica's is 9.9 eV against a measured 8.9 (Afanas'ev and Stesmans, 2000), and MgO's barriers on GaN are 2.3 eV for holes and 0.1 for electrons, against a measured 1.2 and 2.8 (Supardan and colleagues, 2019)."], "quench_ps": 13.8, "partly_crystallised": false, "strongest_bragg_peak_of_the_cations": 0.356, "barriers_ev": {"electrons": 0.47, "holes": 1.532}, "r2scan_gap_at_one_k_point_ev": 1.74, "largest_force_left_ev_angstrom": 0.295, "structure_from_learned_potential": {"lattice_angstrom": [[9.228, 5.328, 0.0], [-9.228, 5.328, 0.0], [0.0, 0.0, 52.297]], "sites_fractional": [["Si", 0.005, 0.5017, 0.5126], ["Si", 0.1639, 0.8367, 0.5257], ["Si", 0.0059, 0.0084, 0.5251], ["Si", 0.1671, 0.3336, 0.5243], ["Si", 0.3359, 0.665, 0.5251], ["Si", 0.3385, 0.1732, 0.5248], ["Si", 0.4992, 0.5041, 0.5259], ["Si", 0.6798, 0.842, 0.5243], ["Si", 0.4947, 0.9929, 0.5269], ["Si", 0.6601, 0.3293, 0.524], ["Si", 0.8322, 0.6652, 0.5238], ["Si", 0.8295, 0.1716, 0.5255], ["C", 0.1711, 0.6721, 0.5123], ["C", 0.3326, 0.9995, 0.5132], ["C", 0.1701, 0.17, 0.5119], ["C", 0.3327, 0.5002, 0.5122], ["C", 0.5032, 0.8325, 0.5133], ["C", 0.5026, 0.3403, 0.5119], ["C", 0.6676, 0.6681, 0.5124], ["C", 0.8401, 0.0106, 0.5122], ["C", 0.6607, 0.163, 0.5129], ["C", 0.8334, 0.4976, 0.5115], ["C", 0.9986, 0.8353, 0.5127], ["C", 0.9994, 0.3317, 0.5113], ["Si", 0.1693, 0.6696, 0.4751], ["Si", 0.3333, 0.0003, 0.4768], ["Si", 0.1675, 0.167, 0.4762], ["Si", 0.3342, 0.5, 0.4762], ["Si", 0.5009, 0.8334, 0.4767], ["Si", 0.4999, 0.3345, 0.4762], ["Si", 0.6663, 0.667, 0.4763], ["Si", 0.8344, 0.002, 0.4763], ["Si", 0.6643, 0.1646, 0.4765], ["Si", 0.8316, 0.4993, 0.4748], ["Si", 0.9999, 0.8348, 0.4764], ["Si", 0.9994, 0.3309, 0.4748], ["C", 0.1667, 0.5, 0.4639], ["C", 0.3333, 0.8333, 0.4639], ["C", 0.1667, 1.0, 0.4639], ["C", 0.3333, 0.3333, 0.4639], ["C", 0.5, 0.6667, 0.4639], ["C", 0.5, 0.1667, 0.4639], ["C", 0.6667, 0.5, 0.4639], ["C", 0.8333, 0.8333, 0.4639], ["C", 0.6667, 1.0, 0.4639], ["C", 0.8333, 0.3333, 0.4639], ["C", 0.0, 0.6667, 0.4639], ["C", 0.0, 0.1667, 0.4639], ["Si", 0.1667, 0.5, 0.4277], ["Si", 0.3333, 0.8333, 0.4277], ["Si", 0.1667, 1.0, 0.4277], ["Si", 0.3333, 0.3333, 0.4277], ["Si", 0.5, 0.6667, 0.4277], ["Si", 0.5, 0.1667, 0.4277], ["Si", 0.6667, 0.5, 0.4277], ["Si", 0.8333, 0.8333, 0.4277], ["Si", 0.6667, 1.0, 0.4277], ["Si", 0.8333, 0.3333, 0.4277], ["Si", 0.0, 0.6667, 0.4277], ["Si", 0.0, 0.1667, 0.4277], ["C", 0.1667, 0.6667, 0.4157], ["C", 0.3333, 0.0, 0.4157], ["C", 0.1667, 0.1667, 0.4157], ["C", 0.3333, 0.5, 0.4157], ["C", 0.5, 0.8333, 0.4157], ["C", 0.5, 0.3333, 0.4157], ["C", 0.6667, 0.6667, 0.4157], ["C", 0.8333, 0.0, 0.4157], ["C", 0.6667, 0.1667, 0.4157], ["C", 0.8333, 0.5, 0.4157], ["C", 0.0, 0.8333, 0.4157], ["C", 0.0, 0.3333, 0.4157], ["Si", 0.1667, 0.6667, 0.3796], ["Si", 0.3333, 0.0, 0.3796], ["Si", 0.1667, 0.1667, 0.3796], ["Si", 0.3333, 0.5, 0.3796], ["Si", 0.5, 0.8333, 0.3796], ["Si", 0.5, 0.3333, 0.3796], ["Si", 0.6667, 0.6667, 0.3796], ["Si", 0.8333, 0.0, 0.3796], ["Si", 0.6667, 0.1667, 0.3796], ["Si", 0.8333, 0.5, 0.3796], ["Si", 0.0, 0.8333, 0.3796], ["Si", 0.0, 0.3333, 0.3796], ["C", 1.0, 0.5, 0.3676], ["C", 0.1667, 0.8333, 0.3676], ["C", 0.0, 0.0, 0.3676], ["C", 0.1667, 0.3333, 0.3676], ["C", 0.3333, 0.6667, 0.3676], ["C", 0.3333, 0.1667, 0.3676], ["C", 0.5, 0.5, 0.3676], ["C", 0.6667, 0.8333, 0.3676], ["C", 0.5, 1.0, 0.3676], ["C", 0.6667, 0.3333, 0.3676], ["C", 0.8333, 0.6667, 0.3676], ["C", 0.8333, 0.1667, 0.3676], ["Si", 1.0, 0.5, 0.3314], ["Si", 0.1667, 0.8333, 0.3314], ["Si", 0.0, 0.0, 0.3314], ["Si", 0.1667, 0.3333, 0.3314], ["Si", 0.3333, 0.6667, 0.3314], ["Si", 0.3333, 0.1667, 0.3314], ["Si", 0.5, 0.5, 0.3314], ["Si", 0.6667, 0.8333, 0.3314], ["Si", 0.5, 1.0, 0.3314], ["Si", 0.6667, 0.3333, 0.3314], ["Si", 0.8333, 0.6667, 0.3314], ["Si", 0.8333, 0.1667, 0.3314], ["C", 0.1667, 0.6667, 0.3194], ["C", 0.3333, 0.0, 0.3194], ["C", 0.1667, 0.1667, 0.3194], ["C", 0.3333, 0.5, 0.3194], ["C", 0.5, 0.8333, 0.3194], ["C", 0.5, 0.3333, 0.3194], ["C", 0.6667, 0.6667, 0.3194], ["C", 0.8333, 0.0, 0.3194], ["C", 0.6667, 0.1667, 0.3194], ["C", 0.8333, 0.5, 0.3194], ["C", 0.0, 0.8333, 0.3194], ["C", 0.0, 0.3333, 0.3194], ["H", 0.1667, 0.6667, 0.2989], ["H", 0.3333, 0.0, 0.2989], ["H", 0.1667, 0.1667, 0.2989], ["H", 0.3333, 0.5, 0.2989], ["H", 0.5, 0.8333, 0.2989], ["H", 0.5, 0.3333, 0.2989], ["H", 0.6667, 0.6667, 0.2989], ["H", 0.8333, 0.0, 0.2989], ["H", 0.6667, 0.1667, 0.2989], ["H", 0.8333, 0.5, 0.2989], ["H", 0.0, 0.8333, 0.2989], ["H", 0.0, 0.3333, 0.2989], ["Si", 0.0065, 0.5045, 0.0], ["Si", 0.1678, 0.8345, 0.9996], ["Si", 0.9961, 0.999, 0.9995], ["Si", 0.1659, 0.3347, 0.0071], ["Si", 0.3331, 0.6702, 0.9996], ["Si", 0.3339, 0.1656, 0.9985], ["Si", 0.4921, 0.4927, 0.9984], ["Si", 0.6646, 0.8312, 0.9993], ["Si", 0.4996, 0.9972, 1.0], ["Si", 0.6673, 0.3338, 0.9981], ["Si", 0.8339, 0.6669, 0.9988], ["Si", 0.8349, 0.1678, 0.9987], ["C", 0.1683, 0.6698, 0.0125], ["C", 0.3326, 0.0005, 0.0117], ["C", 0.1666, 0.1666, 0.0115], ["C", 0.3323, 0.5023, 0.0122], ["C", 0.4997, 0.8317, 0.0124], ["C", 0.4992, 0.3313, 0.0112], ["C", 0.6632, 0.6622, 0.011], ["C", 0.8317, 1.0, 0.0117], ["C", 0.6679, 0.1673, 0.0112], ["C", 0.8355, 0.5, 0.0109], ["C", 0.0006, 0.8347, 0.0115], ["C", 0.9989, 0.3344, 0.0126], ["Si", 0.1671, 0.668, 0.0482], ["Si", 0.3335, 0.0002, 0.0478], ["Si", 0.1669, 0.1659, 0.0486], ["Si", 0.3343, 0.5015, 0.0488], ["Si", 0.5001, 0.8332, 0.048], ["Si", 0.5006, 0.3329, 0.0475], ["Si", 0.6662, 0.6655, 0.0474], ["Si", 0.8322, 0.9994, 0.0478], ["Si", 0.6666, 0.1666, 0.0475], ["Si", 0.8333, 0.5, 0.0475], ["Si", 0.9998, 0.8331, 0.0477], ["Si", 0.9988, 0.3335, 0.049], ["C", 0.1667, 0.5, 0.0601], ["C", 0.3333, 0.8333, 0.0601], ["C", 0.1667, 1.0, 0.0601], ["C", 0.3333, 0.3333, 0.0601], ["C", 0.5, 0.6667, 0.0601], ["C", 0.5, 0.1667, 0.0601], ["C", 0.6667, 0.5, 0.0601], ["C", 0.8333, 0.8333, 0.0601], ["C", 0.6667, 1.0, 0.0601], ["C", 0.8333, 0.3333, 0.0601], ["C", 0.0, 0.6667, 0.0601], ["C", 0.0, 0.1667, 0.0601], ["Si", 0.1667, 0.5, 0.0963], ["Si", 0.3333, 0.8333, 0.0963], ["Si", 0.1667, 1.0, 0.0963], ["Si", 0.3333, 0.3333, 0.0963], ["Si", 0.5, 0.6667, 0.0963], ["Si", 0.5, 0.1667, 0.0963], ["Si", 0.6667, 0.5, 0.0963], ["Si", 0.8333, 0.8333, 0.0963], ["Si", 0.6667, 1.0, 0.0963], ["Si", 0.8333, 0.3333, 0.0963], ["Si", 0.0, 0.6667, 0.0963], ["Si", 0.0, 0.1667, 0.0963], ["C", 0.1667, 0.6667, 0.1084], ["C", 0.3333, 0.0, 0.1084], ["C", 0.1667, 0.1667, 0.1084], ["C", 0.3333, 0.5, 0.1084], ["C", 0.5, 0.8333, 0.1084], ["C", 0.5, 0.3333, 0.1084], ["C", 0.6667, 0.6667, 0.1084], ["C", 0.8333, 0.0, 0.1084], ["C", 0.6667, 0.1667, 0.1084], ["C", 0.8333, 0.5, 0.1084], ["C", 0.0, 0.8333, 0.1084], ["C", 0.0, 0.3333, 0.1084], ["Si", 0.1667, 0.6667, 0.1444], ["Si", 0.3333, 0.0, 0.1444], ["Si", 0.1667, 0.1667, 0.1444], ["Si", 0.3333, 0.5, 0.1444], ["Si", 0.5, 0.8333, 0.1444], ["Si", 0.5, 0.3333, 0.1444], ["Si", 0.6667, 0.6667, 0.1444], ["Si", 0.8333, 0.0, 0.1444], ["Si", 0.6667, 0.1667, 0.1444], ["Si", 0.8333, 0.5, 0.1444], ["Si", 0.0, 0.8333, 0.1444], ["Si", 0.0, 0.3333, 0.1444], ["C", 1.0, 0.5, 0.1564], ["C", 0.1667, 0.8333, 0.1564], ["C", 0.0, 0.0, 0.1564], ["C", 0.1667, 0.3333, 0.1564], ["C", 0.3333, 0.6667, 0.1564], ["C", 0.3333, 0.1667, 0.1564], ["C", 0.5, 0.5, 0.1564], ["C", 0.6667, 0.8333, 0.1564], ["C", 0.5, 1.0, 0.1564], ["C", 0.6667, 0.3333, 0.1564], ["C", 0.8333, 0.6667, 0.1564], ["C", 0.8333, 0.1667, 0.1564], ["Si", 1.0, 0.5, 0.1926], ["Si", 0.1667, 0.8333, 0.1926], ["Si", 0.0, 0.0, 0.1926], ["Si", 0.1667, 0.3333, 0.1926], ["Si", 0.3333, 0.6667, 0.1926], ["Si", 0.3333, 0.1667, 0.1926], ["Si", 0.5, 0.5, 0.1926], ["Si", 0.6667, 0.8333, 0.1926], ["Si", 0.5, 1.0, 0.1926], ["Si", 0.6667, 0.3333, 0.1926], ["Si", 0.8333, 0.6667, 0.1926], ["Si", 0.8333, 0.1667, 0.1926], ["C", 0.1667, 0.6667, 0.2046], ["C", 0.3333, 0.0, 0.2046], ["C", 0.1667, 0.1667, 0.2046], ["C", 0.3333, 0.5, 0.2046], ["C", 0.5, 0.8333, 0.2046], ["C", 0.5, 0.3333, 0.2046], ["C", 0.6667, 0.6667, 0.2046], ["C", 0.8333, 0.0, 0.2046], ["C", 0.6667, 0.1667, 0.2046], ["C", 0.8333, 0.5, 0.2046], ["C", 0.0, 0.8333, 0.2046], ["C", 0.0, 0.3333, 0.2046], ["H", 0.1667, 0.6667, 0.2251], ["H", 0.3333, 0.0, 0.2251], ["H", 0.1667, 0.1667, 0.2251], ["H", 0.3333, 0.5, 0.2251], ["H", 0.5, 0.8333, 0.2251], ["H", 0.5, 0.3333, 0.2251], ["H", 0.6667, 0.6667, 0.2251], ["H", 0.8333, 0.0, 0.2251], ["H", 0.6667, 0.1667, 0.2251], ["H", 0.8333, 0.5, 0.2251], ["H", 0.0, 0.8333, 0.2251], ["H", 0.0, 0.3333, 0.2251], ["O", 0.8314, 0.1985, 0.5565], ["O", 0.0017, 0.5319, 0.6453], ["O", 0.6341, 0.0829, 0.9214], ["O", 0.3287, 0.6575, 0.5562], ["O", 0.6675, 0.3335, 0.9669], ["O", 0.8883, 0.9918, 0.7396], ["Ca", 0.9094, 0.4852, 0.5636], ["Ca", 0.9962, 0.8407, 0.9399], ["O", 0.8923, 0.3288, 0.6928], ["Ca", 0.6228, 0.1614, 0.5829], ["O", 0.5529, 0.6691, 0.6789], ["O", 0.8391, 0.6735, 0.9679], ["Ca", 0.7566, 0.1683, 0.8865], ["O", 0.2877, 0.1514, 0.658], ["O", 0.0336, 0.5093, 0.969], ["O", 0.8328, 0.7207, 0.7748], ["O", 0.7218, 0.7999, 0.917], ["Ca", 0.8584, 0.9139, 0.882], ["O", 0.9443, 0.1989, 0.8327], ["Ca", 0.0458, 0.9094, 0.7504], ["Ca", 0.4375, 0.8082, 0.8694], ["O", 0.9235, 0.3193, 0.7451], ["O", 0.4704, 0.4334, 0.633], ["Ca", 0.1659, 0.2025, 0.9461], ["Ca", 0.3869, 0.046, 0.6934], ["Ca", 0.103, 0.5629, 0.8914], ["O", 0.491, 0.9857, 0.9694], ["Ca", 0.9982, 0.8079, 0.806], ["O", 0.7182, 0.8599, 0.5546], ["O", 0.2663, 0.7833, 0.6782], ["Ca", 0.2462, 0.6216, 0.65], ["O", 0.2916, 0.7187, 0.9192], ["O", 0.5455, 0.9804, 0.7156], ["Ca", 0.4181, 0.41, 0.6799], ["O", 0.9178, 0.7526, 0.6689], ["Ti", 0.7268, 0.5931, 0.7493], ["O", 0.8935, 0.2343, 0.6188], ["O", 0.6968, 0.6817, 0.6048], ["O", 0.1464, 0.3318, 0.5547], ["Ca", 0.8829, 0.8177, 0.5792], ["Ca", 0.1154, 0.4073, 0.7143], ["Ca", 0.4255, 0.7495, 0.7021], ["O", 0.2634, 0.013, 0.7314], ["Ca", 0.2637, 0.7612, 0.5856], ["O", 0.029, 0.0424, 0.9172], ["Ca", 0.7362, 0.3489, 0.7197], ["O", 0.0173, 0.64, 0.9264], ["Ca", 0.6466, 0.6311, 0.9461], ["O", 0.444, 0.1798, 0.6064], ["O", 0.6629, 0.8309, 0.9683], ["O", 0.4604, 0.4761, 0.9682], ["O", 0.2326, 0.6002, 0.8556], ["O", 0.9456, 0.3469, 0.904], ["Ca", 0.508, 0.8439, 0.9394], ["Ca", 0.9781, 0.2554, 0.662], ["O", 0.5096, 0.2915, 0.7031], ["O", 0.1482, 0.7836, 0.7802], ["Ca", 0.9848, 0.1729, 0.5823], ["Ca", 0.7978, 0.0963, 0.7127], ["O", 0.6892, 0.9634, 0.8669], ["Ca", 0.0454, 0.5485, 0.7628], ["O", 0.8296, 0.637, 0.5543], ["Ca", 0.3615, 0.566, 0.7601], ["O", 0.8603, 0.1886, 0.9682], ["O", 0.212, 0.4316, 0.6738], ["O", 0.3913, 0.6876, 0.6126], ["O", 0.0008, 0.0091, 0.9686], ["Ca", 0.2773, 0.4585, 0.5864], ["Ti", 0.9425, 0.4217, 0.6169], ["Ca", 0.8778, 0.6607, 0.6303], ["O", 0.3562, 0.1908, 0.5549], ["Ca", 0.0246, 0.6458, 0.6888], ["O", 0.8661, 0.6224, 0.7245], ["O", 0.0203, 0.0192, 0.5563], ["O", 0.06, 0.0492, 0.793], ["Ca", 0.5638, 0.6757, 0.6374], ["O", 0.6699, 0.3389, 0.5551], ["O", 0.7694, 0.9429, 0.8056], ["Ca", 0.0472, 0.9775, 0.6535], ["O", 0.0412, 0.8718, 0.6124], ["O", 0.182, 0.504, 0.7915], ["O", 0.153, 0.8253, 0.5568], ["O", 0.3212, 0.1587, 0.9674], ["O", 0.24, 0.3389, 0.7416], ["Ca", 0.6589, 0.0308, 0.8274], ["O", 0.6334, 0.4033, 0.7558], ["Ca", 0.1466, 0.4141, 0.8296], ["Ca", 0.5445, 0.7327, 0.5786], ["Ti", 0.1672, 0.6757, 0.9474], ["O", 0.4329, 0.919, 0.8364], ["O", 0.895, 0.0286, 0.677], ["Ti", 0.9435, 0.0363, 0.8202], ["O", 0.6018, 0.6544, 0.7393], ["Ca", 0.8585, 0.3629, 0.9416], ["O", 0.7987, 0.4426, 0.6028], ["O", 0.0851, 0.5108, 0.593], ["Ti", 0.3498, 0.243, 0.6276], ["O", 0.3256, 0.6728, 0.9685], ["O", 0.958, 0.9118, 0.8425], ["Ca", 0.5975, 0.446, 0.5869], ["O", 0.467, 0.8004, 0.776], ["O", 0.2341, 0.6339, 0.7326], ["O", 0.1671, 0.8243, 0.9675], ["O", 0.4921, 0.5169, 0.5572], ["Ca", 0.6974, 0.8557, 0.7665], ["Ca", 0.7804, 0.7918, 0.6963], ["Ca", 0.4976, 0.1468, 0.9446], ["O", 0.4866, 0.9751, 0.5583], ["Ca", 0.2145, 0.0424, 0.5827], ["O", 0.198, 0.2281, 0.6073], ["Ca", 0.3066, 0.751, 0.8071], ["Ca", 0.8254, 0.0125, 0.94], ["Ca", 0.3519, 0.877, 0.7491], ["Ca", 0.0315, 0.2087, 0.7636], ["Ca", 0.3951, 0.2555, 0.74]]}, "structure_after_r2scan": {"lattice_angstrom": [[9.228, 5.328, 0.0], [-9.228, 5.328, 0.0], [0.0, 0.0, 52.297]], "sites_fractional": [["Si", 0.0052, 0.5013, 0.5133], ["Si", 0.1644, 0.8355, 0.526], ["Si", 0.0055, 0.0068, 0.525], ["Si", 0.167, 0.3325, 0.5241], ["Si", 0.336, 0.664, 0.5252], ["Si", 0.3385, 0.1725, 0.5248], ["Si", 0.4991, 0.503, 0.5257], ["Si", 0.6791, 0.8405, 0.5245], ["Si", 0.4949, 0.9921, 0.5266], ["Si", 0.6594, 0.3276, 0.5238], ["Si", 0.8325, 0.6631, 0.524], ["Si", 0.8291, 0.1703, 0.5254], ["C", 0.1712, 0.6712, 0.5125], ["C", 0.3325, 0.999, 0.5133], ["C", 0.1699, 0.1688, 0.5119], ["C", 0.3327, 0.4992, 0.5123], ["C", 0.5031, 0.8314, 0.5133], ["C", 0.5022, 0.3391, 0.5119], ["C", 0.6681, 0.6672, 0.5125], ["C", 0.8395, 0.009, 0.5124], ["C", 0.6609, 0.1621, 0.5128], ["C", 0.8333, 0.4962, 0.5114], ["C", 0.9987, 0.8338, 0.513], ["C", 0.9992, 0.3315, 0.5113], ["Si", 0.1692, 0.6693, 0.4751], ["Si", 0.3331, 0.0001, 0.4769], ["Si", 0.1677, 0.1669, 0.4762], ["Si", 0.3343, 0.4997, 0.4763], ["Si", 0.5011, 0.8329, 0.4768], ["Si", 0.4998, 0.3342, 0.4762], ["Si", 0.6665, 0.6669, 0.4764], ["Si", 0.8342, 0.0018, 0.4764], ["Si", 0.6643, 0.1643, 0.4765], ["Si", 0.8316, 0.4989, 0.4748], ["Si", 0.9999, 0.8347, 0.4765], ["Si", 0.9993, 0.3309, 0.4748], ["C", 0.1667, 0.5, 0.4639], ["C", 0.3333, 0.8333, 0.4639], ["C", 0.1667, 1.0, 0.4639], ["C", 0.3333, 0.3333, 0.4639], ["C", 0.5, 0.6667, 0.4639], ["C", 0.5, 0.1667, 0.4639], ["C", 0.6667, 0.5, 0.4639], ["C", 0.8333, 0.8333, 0.4639], ["C", 0.6667, 1.0, 0.4639], ["C", 0.8333, 0.3333, 0.4639], ["C", 0.0, 0.6667, 0.4639], ["C", 0.0, 0.1667, 0.4639], ["Si", 0.1667, 0.5, 0.4277], ["Si", 0.3333, 0.8333, 0.4277], ["Si", 0.1667, 1.0, 0.4277], ["Si", 0.3333, 0.3333, 0.4277], ["Si", 0.5, 0.6667, 0.4277], ["Si", 0.5, 0.1667, 0.4277], ["Si", 0.6667, 0.5, 0.4277], ["Si", 0.8333, 0.8333, 0.4277], ["Si", 0.6667, 1.0, 0.4277], ["Si", 0.8333, 0.3333, 0.4277], ["Si", 0.0, 0.6667, 0.4277], ["Si", 0.0, 0.1667, 0.4277], ["C", 0.1667, 0.6667, 0.4157], ["C", 0.3333, 0.0, 0.4157], ["C", 0.1667, 0.1667, 0.4157], ["C", 0.3333, 0.5, 0.4157], ["C", 0.5, 0.8333, 0.4157], ["C", 0.5, 0.3333, 0.4157], ["C", 0.6667, 0.6667, 0.4157], ["C", 0.8333, 0.0, 0.4157], ["C", 0.6667, 0.1667, 0.4157], ["C", 0.8333, 0.5, 0.4157], ["C", 0.0, 0.8333, 0.4157], ["C", 0.0, 0.3333, 0.4157], ["Si", 0.1667, 0.6667, 0.3796], ["Si", 0.3333, 0.0, 0.3796], ["Si", 0.1667, 0.1667, 0.3796], ["Si", 0.3333, 0.5, 0.3796], ["Si", 0.5, 0.8333, 0.3796], ["Si", 0.5, 0.3333, 0.3796], ["Si", 0.6667, 0.6667, 0.3796], ["Si", 0.8333, 0.0, 0.3796], ["Si", 0.6667, 0.1667, 0.3796], ["Si", 0.8333, 0.5, 0.3796], ["Si", 0.0, 0.8333, 0.3796], ["Si", 0.0, 0.3333, 0.3796], ["C", 1.0, 0.5, 0.3676], ["C", 0.1667, 0.8333, 0.3676], ["C", 0.0, 0.0, 0.3676], ["C", 0.1667, 0.3333, 0.3676], ["C", 0.3333, 0.6667, 0.3676], ["C", 0.3333, 0.1667, 0.3676], ["C", 0.5, 0.5, 0.3676], ["C", 0.6667, 0.8333, 0.3676], ["C", 0.5, 1.0, 0.3676], ["C", 0.6667, 0.3333, 0.3676], ["C", 0.8333, 0.6667, 0.3676], ["C", 0.8333, 0.1667, 0.3676], ["Si", 1.0, 0.5, 0.3314], ["Si", 0.1667, 0.8333, 0.3314], ["Si", 0.0, 0.0, 0.3314], ["Si", 0.1667, 0.3333, 0.3314], ["Si", 0.3333, 0.6667, 0.3314], ["Si", 0.3333, 0.1667, 0.3314], ["Si", 0.5, 0.5, 0.3314], ["Si", 0.6667, 0.8333, 0.3314], ["Si", 0.5, 1.0, 0.3314], ["Si", 0.6667, 0.3333, 0.3314], ["Si", 0.8333, 0.6667, 0.3314], ["Si", 0.8333, 0.1667, 0.3314], ["C", 0.1667, 0.6667, 0.3194], ["C", 0.3333, 0.0, 0.3194], ["C", 0.1667, 0.1667, 0.3194], ["C", 0.3333, 0.5, 0.3194], ["C", 0.5, 0.8333, 0.3194], ["C", 0.5, 0.3333, 0.3194], ["C", 0.6667, 0.6667, 0.3194], ["C", 0.8333, 0.0, 0.3194], ["C", 0.6667, 0.1667, 0.3194], ["C", 0.8333, 0.5, 0.3194], ["C", 0.0, 0.8333, 0.3194], ["C", 0.0, 0.3333, 0.3194], ["H", 0.1667, 0.6667, 0.2989], ["H", 0.3333, 0.0, 0.2989], ["H", 0.1667, 0.1667, 0.2989], ["H", 0.3333, 0.5, 0.2989], ["H", 0.5, 0.8333, 0.2989], ["H", 0.5, 0.3333, 0.2989], ["H", 0.6667, 0.6667, 0.2989], ["H", 0.8333, 0.0, 0.2989], ["H", 0.6667, 0.1667, 0.2989], ["H", 0.8333, 0.5, 0.2989], ["H", 0.0, 0.8333, 0.2989], ["H", 0.0, 0.3333, 0.2989], ["Si", 0.0054, 0.5032, 0.0004], ["Si", 0.1663, 0.8335, 0.9996], ["Si", 0.9952, 0.9967, 0.9992], ["Si", 0.1659, 0.3341, 0.0075], ["Si", 0.3312, 0.6686, 0.0], ["Si", 0.3355, 0.1645, 0.9978], ["Si", 0.4897, 0.4908, 0.9988], ["Si", 0.6641, 0.829, 0.9993], ["Si", 0.4994, 0.9966, 0.0], ["Si", 0.6667, 0.3327, 0.998], ["Si", 0.8335, 0.665, 0.9992], ["Si", 0.8342, 0.1662, 0.9986], ["C", 0.1669, 0.669, 0.0126], ["C", 0.3324, 0.9993, 0.0115], ["C", 0.1668, 0.1655, 0.0108], ["C", 0.3315, 0.5017, 0.0126], ["C", 0.4996, 0.8308, 0.0122], ["C", 0.4989, 0.3301, 0.0111], ["C", 0.6626, 0.6609, 0.011], ["C", 0.8312, 0.9985, 0.0114], ["C", 0.6675, 0.1665, 0.011], ["C", 0.8346, 0.4982, 0.0111], ["C", 0.9999, 0.8336, 0.0116], ["C", 0.9984, 0.3329, 0.0125], ["Si", 0.1667, 0.6679, 0.0483], ["Si", 0.3334, 0.0001, 0.0476], ["Si", 0.167, 0.1658, 0.0484], ["Si", 0.3339, 0.5014, 0.0489], ["Si", 0.5, 0.833, 0.0479], ["Si", 0.5005, 0.3324, 0.0473], ["Si", 0.6659, 0.6651, 0.0473], ["Si", 0.832, 0.999, 0.0476], ["Si", 0.6667, 0.1664, 0.0473], ["Si", 0.8332, 0.4997, 0.0475], ["Si", 0.9995, 0.833, 0.0477], ["Si", 0.9988, 0.3332, 0.0489], ["C", 0.1667, 0.5, 0.0601], ["C", 0.3333, 0.8333, 0.0601], ["C", 0.1667, 1.0, 0.0601], ["C", 0.3333, 0.3333, 0.0601], ["C", 0.5, 0.6667, 0.0601], ["C", 0.5, 0.1667, 0.0601], ["C", 0.6667, 0.5, 0.0601], ["C", 0.8333, 0.8333, 0.0601], ["C", 0.6667, 1.0, 0.0601], ["C", 0.8333, 0.3333, 0.0601], ["C", 0.0, 0.6667, 0.0601], ["C", 0.0, 0.1667, 0.0601], ["Si", 0.1667, 0.5, 0.0963], ["Si", 0.3333, 0.8333, 0.0963], ["Si", 0.1667, 1.0, 0.0963], ["Si", 0.3333, 0.3333, 0.0963], ["Si", 0.5, 0.6667, 0.0963], ["Si", 0.5, 0.1667, 0.0963], ["Si", 0.6667, 0.5, 0.0963], ["Si", 0.8333, 0.8333, 0.0963], ["Si", 0.6667, 1.0, 0.0963], ["Si", 0.8333, 0.3333, 0.0963], ["Si", 0.0, 0.6667, 0.0963], ["Si", 0.0, 0.1667, 0.0963], ["C", 0.1667, 0.6667, 0.1084], ["C", 0.3333, 0.0, 0.1084], ["C", 0.1667, 0.1667, 0.1084], ["C", 0.3333, 0.5, 0.1084], ["C", 0.5, 0.8333, 0.1084], ["C", 0.5, 0.3333, 0.1084], ["C", 0.6667, 0.6667, 0.1084], ["C", 0.8333, 0.0, 0.1084], ["C", 0.6667, 0.1667, 0.1084], ["C", 0.8333, 0.5, 0.1084], ["C", 0.0, 0.8333, 0.1084], ["C", 0.0, 0.3333, 0.1084], ["Si", 0.1667, 0.6667, 0.1444], ["Si", 0.3333, 0.0, 0.1444], ["Si", 0.1667, 0.1667, 0.1444], ["Si", 0.3333, 0.5, 0.1444], ["Si", 0.5, 0.8333, 0.1444], ["Si", 0.5, 0.3333, 0.1444], ["Si", 0.6667, 0.6667, 0.1444], ["Si", 0.8333, 0.0, 0.1444], ["Si", 0.6667, 0.1667, 0.1444], ["Si", 0.8333, 0.5, 0.1444], ["Si", 0.0, 0.8333, 0.1444], ["Si", 0.0, 0.3333, 0.1444], ["C", 1.0, 0.5, 0.1564], ["C", 0.1667, 0.8333, 0.1564], ["C", 0.0, 0.0, 0.1564], ["C", 0.1667, 0.3333, 0.1564], ["C", 0.3333, 0.6667, 0.1564], ["C", 0.3333, 0.1667, 0.1564], ["C", 0.5, 0.5, 0.1564], ["C", 0.6667, 0.8333, 0.1564], ["C", 0.5, 1.0, 0.1564], ["C", 0.6667, 0.3333, 0.1564], ["C", 0.8333, 0.6667, 0.1564], ["C", 0.8333, 0.1667, 0.1564], ["Si", 1.0, 0.5, 0.1926], ["Si", 0.1667, 0.8333, 0.1926], ["Si", 0.0, 0.0, 0.1926], ["Si", 0.1667, 0.3333, 0.1926], ["Si", 0.3333, 0.6667, 0.1926], ["Si", 0.3333, 0.1667, 0.1926], ["Si", 0.5, 0.5, 0.1926], ["Si", 0.6667, 0.8333, 0.1926], ["Si", 0.5, 1.0, 0.1926], ["Si", 0.6667, 0.3333, 0.1926], ["Si", 0.8333, 0.6667, 0.1926], ["Si", 0.8333, 0.1667, 0.1926], ["C", 0.1667, 0.6667, 0.2046], ["C", 0.3333, 0.0, 0.2046], ["C", 0.1667, 0.1667, 0.2046], ["C", 0.3333, 0.5, 0.2046], ["C", 0.5, 0.8333, 0.2046], ["C", 0.5, 0.3333, 0.2046], ["C", 0.6667, 0.6667, 0.2046], ["C", 0.8333, 0.0, 0.2046], ["C", 0.6667, 0.1667, 0.2046], ["C", 0.8333, 0.5, 0.2046], ["C", 0.0, 0.8333, 0.2046], ["C", 0.0, 0.3333, 0.2046], ["H", 0.1667, 0.6667, 0.2251], ["H", 0.3333, 0.0, 0.2251], ["H", 0.1667, 0.1667, 0.2251], ["H", 0.3333, 0.5, 0.2251], ["H", 0.5, 0.8333, 0.2251], ["H", 0.5, 0.3333, 0.2251], ["H", 0.6667, 0.6667, 0.2251], ["H", 0.8333, 0.0, 0.2251], ["H", 0.6667, 0.1667, 0.2251], ["H", 0.8333, 0.5, 0.2251], ["H", 0.0, 0.8333, 0.2251], ["H", 0.0, 0.3333, 0.2251], ["O", 0.8323, 0.1981, 0.5565], ["O", 0.0174, 0.5336, 0.6455], ["O", 0.6332, 0.0558, 0.9188], ["O", 0.3294, 0.6564, 0.5564], ["O", 0.6668, 0.3315, 0.9666], ["O", 0.8872, 0.9935, 0.7423], ["Ca", 0.9053, 0.473, 0.5637], ["Ca", 0.9792, 0.8313, 0.9385], ["O", 0.8942, 0.3615, 0.696], ["Ca", 0.6181, 0.1566, 0.5825], ["O", 0.5248, 0.6567, 0.6793], ["O", 0.839, 0.6684, 0.9684], ["Ca", 0.7898, 0.1578, 0.8833], ["O", 0.269, 0.1466, 0.6578], ["O", 0.0324, 0.5078, 0.9693], ["O", 0.8255, 0.7372, 0.7746], ["O", 0.7478, 0.7799, 0.9182], ["Ca", 0.8439, 0.8896, 0.8817], ["O", 0.9592, 0.1898, 0.848], ["Ca", 0.0151, 0.8808, 0.7439], ["Ca", 0.4364, 0.8215, 0.8767], ["O", 0.9091, 0.3074, 0.7485], ["O", 0.4675, 0.42, 0.6347], ["Ca", 0.1633, 0.1918, 0.9457], ["Ca", 0.3817, 0.0113, 0.7025], ["Ca", 0.1019, 0.5616, 0.8924], ["O", 0.4941, 0.9869, 0.9694], ["Ca", 0.0041, 0.8351, 0.8059], ["O", 0.7148, 0.8568, 0.5549], ["O", 0.253, 0.7571, 0.6869], ["Ca", 0.2655, 0.6156, 0.6574], ["O", 0.2891, 0.7197, 0.9198], ["O", 0.5457, 0.9586, 0.7244], ["Ca", 0.3956, 0.3763, 0.6812], ["O", 0.8985, 0.7446, 0.6672], ["Ti", 0.7088, 0.606, 0.7505], ["O", 0.9086, 0.2344, 0.6213], ["O", 0.6945, 0.6724, 0.6046], ["O", 0.1456, 0.3291, 0.5545], ["Ca", 0.8784, 0.8146, 0.5784], ["Ca", 0.1106, 0.4061, 0.7208], ["Ca", 0.4216, 0.7234, 0.7118], ["O", 0.2553, 0.9933, 0.7386], ["Ca", 0.2566, 0.7478, 0.5867], ["O", 0.02, 0.0447, 0.916], ["Ca", 0.7259, 0.3515, 0.7238], ["O", 0.0138, 0.6365, 0.9267], ["Ca", 0.6454, 0.6162, 0.9474], ["O", 0.4392, 0.1664, 0.6069], ["O", 0.6616, 0.8238, 0.9681], ["O", 0.453, 0.4726, 0.9687], ["O", 0.242, 0.591, 0.8583], ["O", 0.9409, 0.349, 0.9042], ["Ca", 0.4988, 0.8332, 0.9419], ["Ca", 0.9683, 0.2619, 0.6663], ["O", 0.4916, 0.2632, 0.7072], ["O", 0.1318, 0.7501, 0.788], ["Ca", 0.9872, 0.172, 0.5821], ["Ca", 0.7958, 0.0967, 0.7175], ["O", 0.6734, 0.9351, 0.8639], ["Ca", 0.0356, 0.5222, 0.7719], ["O", 0.8303, 0.632, 0.5545], ["Ca", 0.351, 0.546, 0.7697], ["O", 0.859, 0.1858, 0.9679], ["O", 0.1995, 0.4118, 0.68], ["O", 0.3887, 0.6745, 0.6139], ["O", 0.9989, 0.0038, 0.9682], ["Ca", 0.2784, 0.4538, 0.586], ["Ti", 0.9507, 0.4185, 0.6175], ["Ca", 0.8792, 0.658, 0.6287], ["O", 0.3562, 0.1909, 0.555], ["Ca", 0.9987, 0.6211, 0.6874], ["O", 0.8409, 0.645, 0.7237], ["O", 0.0191, 0.0168, 0.5563], ["O", 0.0778, 0.085, 0.8044], ["Ca", 0.5611, 0.6583, 0.6377], ["O", 0.6678, 0.335, 0.555], ["O", 0.7985, 0.0247, 0.8012], ["Ca", 0.03, 0.9774, 0.653], ["O", 0.0337, 0.8739, 0.6123], ["O", 0.1651, 0.4697, 0.799], ["O", 0.1552, 0.8227, 0.5572], ["O", 0.3273, 0.1561, 0.9665], ["O", 0.23, 0.3288, 0.7481], ["Ca", 0.5975, 0.9656, 0.8245], ["O", 0.6235, 0.4171, 0.7576], ["Ca", 0.1641, 0.3867, 0.8374], ["Ca", 0.5416, 0.729, 0.5789], ["Ti", 0.1623, 0.6757, 0.9482], ["O", 0.3963, 0.9078, 0.8429], ["O", 0.881, 0.0282, 0.6799], ["Ti", 0.9284, 0.0437, 0.826], ["O", 0.5757, 0.661, 0.7424], ["Ca", 0.8614, 0.3648, 0.9419], ["O", 0.8007, 0.433, 0.6035], ["O", 0.0827, 0.5011, 0.592], ["Ti", 0.3443, 0.2325, 0.6274], ["O", 0.3206, 0.6698, 0.969], ["O", 0.909, 0.8787, 0.8406], ["Ca", 0.5977, 0.441, 0.5861], ["O", 0.4654, 0.7962, 0.7894], ["O", 0.2348, 0.6205, 0.7432], ["O", 0.1627, 0.8237, 0.9675], ["O", 0.4932, 0.5162, 0.5572], ["Ca", 0.6855, 0.8709, 0.7683], ["Ca", 0.7602, 0.7836, 0.6946], ["Ca", 0.5072, 0.1429, 0.9434], ["O", 0.4882, 0.9748, 0.5578], ["Ca", 0.2137, 0.037, 0.582], ["O", 0.2029, 0.2273, 0.606], ["Ca", 0.2698, 0.7154, 0.8188], ["Ca", 0.8188, 0.0058, 0.9399], ["Ca", 0.3295, 0.8517, 0.7604], ["Ca", 0.0142, 0.1925, 0.7706], ["Ca", 0.3796, 0.2413, 0.7446]]}, "definitions": "The barrier for holes is the channel's valence edge less the insulator's, and that for electrons is the insulator's conduction edge less the channel's. By our own rule, the glass's valence edge passes over one filled level for every 20 anions, which in oxides usually puts it 0.2 to 0.7 eV under the highest, and with nitrogen can put it further. Its conduction edge passes over up to as many empty levels that are spread over fewer than ten atoms.", "run_times": ["r²SCAN and HSE06 on the channel's crystal (8 atoms): 8 s on 16 vCPUs (Intel Xeon).", "melt, quench and vibrations of the glass with PET-MAD, 6 runs (111 atoms): 1,732 to 2,716 s each on 4 vCPUs (AMD EPYC).", "r²SCAN relaxation of the glass in the DFT code, 6 runs (111 atoms): 179 to 905 s each on 16 vCPUs (AMD EPYC, Intel Xeon).", "levels of the glass in the DFT code, once with HSE06 and twice with dielectric-dependent PBE0, 6 runs (111 atoms): 322 to 763 s each on 16 vCPUs (AMD EPYC, Intel Xeon).", "melt and quench of the insulator on the channel with PET-MAD, 10 runs (283 atoms): 867 to 1,650 s each on 16 vCPUs (AMD EPYC, Intel Xeon).", "r²SCAN relaxation of the stack in the DFT code, 10 runs (379 atoms): 303 to 1,277 s each on 16 vCPUs (AMD EPYC, Intel Xeon)."]}